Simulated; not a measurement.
{"formula": "Mg14ZrMn", "space_group": "Amm2", "property": "electric field gradients and quadrupole couplings", "method": {"name": "r²SCAN", "program": "dft", "known_error": "In our tests on 74 crystals, none a known magnet or with a U, 83 quadrupole couplings lay typically 10% from the measured ones, but small ones can be far off, and in four salts with nearly degenerate d orbitals Fe's Mössbauer splittings were mostly 1.6 to 3 times too large."}, "notes": ["The gradients are for atoms at rest. Vzz is the tensor's principal value of largest size. A coupling is the size of eQVzz/h, for the isotope's tabulated quadrupole moment Q (Stone, IAEA, INDC(NDS)-0833, 2021). A site's number counts its element's sites in the structure's order.", "The gradients are those of the magnetic state, whose order, uneven filling of the orbitals or slight distortion can give a site a gradient or an asymmetry that the structure's symmetry forbids. Where it makes a site's atoms differ, the largest is given. An NQR line leaves out the hyperfine field of that order, which would split it.", "The remaining notes are on the crystal's structure and ground state.", "r²SCAN can give a metal moments that are too large, or that the real one lacks, and can choose the wrong order."], "caution": "Some of these results are doubtful; see the notes after them.", "structure": {"cell": {"a": 10.135, "b": 6.259, "c": 11.102}, "sites": [["Mg", "2a", 0, 0, 0.0006], ["Mg", "2a", 0, 0, 0.5], ["Mg", "4c", 0.2481, 0, 0.6642], ["Mg", "4c", 0.2606, 0, 0.1605], ["Mg", "4d", 0, 0.2476, 0.2503], ["Mg", "4e", 0.5, 0.2457, 0.7544], ["Mg", "8f", 0.2541, 0.2506, 0.9164], ["Zr", "2b", 0.5, 0, 0.5046], ["Mn", "2b", 0.5, 0, 0.9949]], "relaxed_in": "r²SCAN", "starting_structure": "a calculated one from the Alexandria database"}, "values": {"sites": {"Mg1": {"Vzz_1e21_V_per_m2": 0.3, "asymmetry": 0.18, "isotope": "25Mg", "quadrupole_coupling_size_MHz": 1.43, "highest_NQR_line_MHz": 0.427}, "Mg2": {"Vzz_1e21_V_per_m2": 0.39, "asymmetry": 0.25, "isotope": "25Mg", "quadrupole_coupling_size_MHz": 1.88, "highest_NQR_line_MHz": 0.559}, "Mg3": {"Vzz_1e21_V_per_m2": -0.59, "asymmetry": 0.1, "isotope": "25Mg", "quadrupole_coupling_size_MHz": 2.83, "highest_NQR_line_MHz": 0.848}, "Mg4": {"Vzz_1e21_V_per_m2": -0.29, "asymmetry": 0.38, "isotope": "25Mg", "quadrupole_coupling_size_MHz": 1.4, "highest_NQR_line_MHz": 0.41}, "Mg5": {"Vzz_1e21_V_per_m2": 0.24, "asymmetry": 0.26, "isotope": "25Mg", "quadrupole_coupling_size_MHz": 1.17, "highest_NQR_line_MHz": 0.345}, "Mg6": {"Vzz_1e21_V_per_m2": -1.46, "asymmetry": 0.23, "isotope": "25Mg", "quadrupole_coupling_size_MHz": 7.03, "highest_NQR_line_MHz": 2.09}, "Mg7": {"Vzz_1e21_V_per_m2": -0.56, "asymmetry": 0.75, "isotope": "25Mg", "quadrupole_coupling_size_MHz": 2.67, "highest_NQR_line_MHz": 0.736}, "Zr": {"Vzz_1e21_V_per_m2": 3.85, "asymmetry": 0.8, "isotope": "91Zr", "quadrupole_coupling_size_MHz": 16.4, "highest_NQR_line_MHz": 4.48}, "Mn": {"Vzz_1e21_V_per_m2": -4.98, "asymmetry": 0.21, "Vzz_axis": "along b (towards a neighbouring Zr)", "isotope": "55Mn", "quadrupole_coupling_size_MHz": 39.7, "highest_NQR_line_MHz": 11.8}}}, "ground_state": {"method": "r²SCAN", "program": "dft", "energy_above_hull_meV_per_atom": 52, "magnetic_order": "antiferromagnetic"}, "notes_on_the_results": {"notes": ["By Löwdin's projections, Mn's d orbitals hold 5.50 electrons, and dxy + dx²−y² − (dxz + dyz)/2 − dz² is −0.09, with z along the axis of Vzz. These counts move charge from anions to cations, so they compare only between sites with like neighbours, and to about 0.03 electron. A positive imbalance makes Vzz more positive, but uneven p orbitals, which aren't counted, often outweigh it.", "At Mg1, Mg2, Mg3, Mg4, Mg5, Mg6, Mg7 and Zr, a coarser mesh of k-points may change the gradient by up to a quarter, or by 0.04 × 10²¹ V/m² where it is small."]}, "run_times": {"this_property": ["r²SCAN single point with electric field gradients, 2 runs (32 atoms, spin-polarised): 3.9 min (80 k-points) and 5.2 min (144 k-points) on 16 vCPUs (Intel Xeon).", "r²SCAN single point (32 atoms, 324 k-points, spin-polarised): 6.9 min on 16 vCPUs (Intel Xeon).", "Together these used 4.3 vCPU-hours."]}}